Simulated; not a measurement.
{"formula": "Sr2AmNbO6", "space_group": "P2_1/c", "property": "band gap", "method": {"name": "HSE06, without phonons or spin–orbit coupling", "program": "our DFT code", "known_error": "We have no test on such magnets, and in our tests on four magnetic dioxides of actinides HSE06 missed the measured gap by 0.3 eV on average."}, "notes": ["With americium this gap may depend on the code: in our one test, of its diiodide, VASP's was 0.4 eV narrower than our DFT code's.", "HSE06 with spin–orbit coupling isn't set up here for magnets.", "Spin–orbit coupling, which is left out, splits a partly filled f shell, and may change this gap markedly.", "The remaining notes are on the crystal's structure and ground state.", "Nearly all the compounds of Am from which the hull is built are copies of like elements' compounds, so a missing competing phase is likelier than usual.", "A partly filled 5f shell has several states in r²SCAN, and a calculation can end in one that is up to 0.1 eV per atom above the lowest, with another gap and another ranking of the magnetic orders. In our tests against measurement, r²SCAN bound trivalent americium too weakly, by about 0.8 eV for each Am atom, and tetravalent by 0.4. So it can make americium divalent where it really isn't.", "The ground state's moments on americium are the spins alone, without the orbital moments that spin–orbit coupling brings. In trivalent americium, the usual kind, the orbital moment cancels the spin, so americium may really have no moment.", "r²SCAN puts the filled 5f levels of americium too high and the empty ones too low, so the real gap may be much wider than r²SCAN's, as it was by 1.5 to 2 eV in our tests of three dioxides.", "The ground state's two gaps alone don't show whether spin–orbit coupling has inverted the bands.", "r²SCAN can choose the wrong magnetic order, or give one to a crystal that really has none."], "caution": "The crystal's structure or ground state is in some doubt; see the notes after the results.", "values": {"band_gap_eV": 2.76, "gap_type": "direct", "valence_top_at": "Γ", "conduction_bottom_at": "Γ", "least_direct_gap_eV": 2.76, "band_gap_with_spin_orbit_eV": null}, "structure": {"cell": {"a": 5.875, "b": 5.987, "c": 10.15, "beta": 125.04}, "sites": [["Sr", "4e", 0.2594, 0.0425, 0.7484], ["Am", "2a", 0, 0, 0], ["Nb", "2d", 0.5, 0, 0.5], ["O", "4e", 0.1765, 0.0385, 0.2695], ["O", "4e", 0.271, 0.6909, 0.0436], ["O", "4e", 0.3714, 0.2285, 0.0567]], "relaxed_in": "r²SCAN", "starting_structure": "a guess, made by putting other elements into another crystal's structure, with its cell estimated from like compounds, by learned potentials and a fit to DFT's volumes"}, "ground_state": {"method": "r²SCAN", "program": "our DFT code", "energy_above_hull_meV_per_atom": 10, "band_gap_eV": 0.45, "band_gap_with_spin_orbit_eV": 0.29, "magnetic_order": "ferromagnetic", "kind_of_order_is_decided_in_this_method": false}, "notes_on_the_results": {"notes": ["Both edges belong to the majority spin.", "The remaining notes are on the crystal's structure and ground state.", "The magnetic order is undecided, since the lowest states are too close to rank with confidence.", "The gap depends on the order: in r²SCAN and on the same k-points, another state, with opposed spins and no net moment, has a gap that is 0.07 eV wider."]}, "run_times": {"this_property": ["Our DFT code, HSE06 single point with band energies, 2 runs (20 atoms, 24 k-points, bands at 5 k-points, spin-polarised): 8.0 to 9.8 min each on 16 vCPUs (Intel Xeon).", "Our DFT code, PBEsol+U single point, 2 runs (20 atoms, 8 k-points, spin-polarised): 17 to 29 s each on 4 vCPUs (Intel Xeon).", "Our DFT code, PBEsol+U search for the lowest filling of the orbitals (20 atoms, 8 k-points, spin-polarised, light settings): 1.8 min on 4 vCPUs (Intel Xeon).", "Together these used 4.9 vCPU-hours."]}}